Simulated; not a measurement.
{"title": "Diffusion of Sn through TiN, by N vacancies", "series": ["Guests in TiN, on the N site", "Sn in conducting nitrides, on a non-metal's site"], "method": "Plane-wave PAW DFT in our DFT code, in a neutral periodic cell of the ideal crystal, of fixed size, at 0 K, with no zero-point energy or spin–orbit coupling. The learned potential PET-OMat-S 1.0 proposed starting structures, and gives none of the values. r²SCAN relaxed them with quicker settings: a 2×2×2 k-mesh, a smearing of 0.2 eV, coarser grids, larger cores for a host's late metals, and plane waves that fade out around 390 eV. r²SCAN's energies are single points at those structures, on a 6×6×6 mesh (interpolated from a coarser one) with that cutoff at 510 eV and a search for lower electronic and magnetic states, and are extrapolated from a smearing of 0.1 eV to none. PBEsol, RPBE and optB86b-vdW gave single points on the coarse mesh, with spin only where r²SCAN has moments and with those structures stretched to each one's own lattice, and take r²SCAN's correction for the mesh.", "search": "The potential found 4 forms and tried 20 paths between them. r²SCAN then made 5 relaxations, screened the saddles that could matter by single points, and made 3 climbing-image elastic bands, from bent starts. No saddle's vibrations were calculated. The search allows one vacancy, within 5.4 Å of the guest, and at most one host atom on a wrong site, so it leaves out clusters of vacancies. This is diffusion through the perfect lattice, while in a real film grain boundaries are often much faster.", "definitions": "The migration barrier is the highest saddle of the lowest path found on which the guest can travel without end, over the defect's lowest form. The pair has to travel as a whole, so the vacancy must also get round the guest, or leave it and come back. A binding energy is positive where the two attract. The activation energies are the highest saddle over the lone guest on its site, with and without the cost of making the vacancy, and hold at low temperature while few guests are paired. But where a vacancy costs less than the binding energy, most guests on these sites are paired in equilibrium, so the one with equilibrium vacancies counts from the pair, and equals the migration barrier. Clusters aren't allowed for. A guest that prefers another sort of site has to pay that difference too. A removed host atom goes to a reservoir at either of two limits. Each is where the host meets that pure element (hexagonal close-packed Ti; N₂ gas) or, if that comes first, where the other element's vacancies cost nothing. Each method has its own limits, which are named as in r²SCAN. These are outer bounds, which ignore antisites, the host's other compounds and any that the guest would form. A relaxation volume is by how much the defect would swell a free crystal, and directions are on the conventional cell's three axes.", "known_errors": "Against measurements, the main method's activation energies with equilibrium vacancies, taken at a pure element's chemical potential or midway between the two and not at these records' narrower limits, were 51% off on average (2.25 eV, and at worst 101% too high, for Mo in MoSi₂) for 10 cases in TiC, ZrC, NbC, NiAl, MoSi₂, TiSi₂, CoSi₂ and TiN, and 9 were too high. That misses our mark for the values. The other functionals erred alike. The cell's size and the search's limits explain a part. The rest, which wasn't tested, is probably that real samples are off stoichiometry, and diffuse by clusters of defects or along boundaries. So diffusion in a real film may be many decades faster. The barrier wasn't checked apart from the other terms. In tests, a final mesh 1.6 times as dense moved 9 barriers by 0.01 eV on average (0.4% of their size, and 0.03 eV at most), and 21 vacancies' formation energies by 0.03 eV on average (1.4% of their size, and 0.13 eV at most). Cells of twice the size moved 14 barriers by 0.09 eV on average (3.0% of their size, and 0.39 eV at most), and 12 vacancies' formation energies by 0.07 eV on average (2.3% of their size, and 0.29 eV at most). VASP in our DFT code's place moved 7 barriers by 0.01 eV on average (0.3% of their size, and 0.02 eV at most), and 4 vacancies' formation energies by 0.01 eV on average (0.3% of their size, and 0.02 eV at most). The search can miss a lower path or form. Of 53 routes that a test searched again, twice as hard and with other potentials, 4 ended with a saddle or a resting form over 0.1 eV lower, and 2 with one that much higher, by up to 23% of the barrier. Binding energies are less sure in proportion. The denser mesh moved 7 of them by 0.03 eV on average (9% of their size, and 0.06 eV at most), and the larger cells moved 10 by 0.04 eV (10%, and 0.14 eV at most).", "host": {"name": "TiN", "structure": "rock salt", "space_group": "Fm-3m (225)", "r²SCAN lattice constants, Å": [4.232, 4.232, 4.232], "r²SCAN bulk modulus, GPa": 296, "supercell": "128 sites, at least 11.97 Å from their images", "formation energy, eV per atom": {"r²SCAN": -1.95, "PBEsol": -1.93, "RPBE": -1.52, "optB86b-vdW": -1.94}, "r²SCAN mean Bader charges, e": {"Ti": 1.83, "N": -1.83}, "r²SCAN chemical potentials, in eV from the pure elements'": {"Ti-rich (where N vacancies cost nothing)": {"Ti": -0.89, "N": -3.01}, "N-rich (where Ti vacancies cost nothing)": {"Ti": -3.11, "N": -0.8}}}, "values": {"migration barrier, eV": {"r²SCAN": 3.17, "PBEsol": 3.1, "RPBE": 2.75, "optB86b-vdW": 3.08}, "vacancy's formation energy, eV": {"against pure N": {"r²SCAN": 3.01, "PBEsol": 2.77, "RPBE": 2.05, "optB86b-vdW": 2.93}, "Ti-rich (where N vacancies cost nothing)": {"r²SCAN": 0.0, "PBEsol": 0.0, "RPBE": 0.0, "optB86b-vdW": 0.0}, "N-rich (where Ti vacancies cost nothing)": {"r²SCAN": 2.22, "PBEsol": 2.54, "RPBE": 1.76, "optB86b-vdW": 2.52}}, "activation energy with equilibrium vacancies, eV": {"Ti-rich (where N vacancies cost nothing)": {"r²SCAN": 3.17, "PBEsol": 3.1, "RPBE": 2.75, "optB86b-vdW": 3.08}, "N-rich (where Ti vacancies cost nothing)": {"r²SCAN": 5.06, "PBEsol": 5.39, "RPBE": 4.23, "optB86b-vdW": 5.34}}, "binding energy of the lowest pair, eV": {"r²SCAN": 0.33, "PBEsol": 0.25, "RPBE": 0.28, "optB86b-vdW": 0.25}, "activation energy at a fixed concentration of vacancies, eV": {"r²SCAN": 2.84, "PBEsol": 2.85, "RPBE": 2.46, "optB86b-vdW": 2.83}, "r²SCAN binding energy of a pair 5.18 Å apart, partly with the quicker settings, eV": 0.01, "the path's highest hop that moves the guest": {"in which": "the guest moves 2.61 Å", "its top over the lowest pair, eV": {"r²SCAN": 1.77, "PBEsol": 1.74, "RPBE": 1.6, "optB86b-vdW": 1.72}}, "directions": "That barrier is for travel in all three dimensions.", "agreement": "r²SCAN, PBEsol, RPBE and optB86b-vdW put the migration barrier from 2.75 to 3.17 eV, a spread of 13% of r²SCAN's value."}, "rates": {"about": "Each is log₁₀ of a rate in s⁻¹, as ν exp(−E/kT) with that functional's energy. ν is 11 THz, the frequency in a sine-shaped well of the limiting hop's r²SCAN height, length and mass. That leaves out the entropy and the number of equivalent hops, which can add two or more decades, and an error of 0.1 eV is 0.75 decades at 400 °C.", "one pair's passages over the highest saddle": {"100 °C": {"r²SCAN": -29.8, "PBEsol": -28.8, "RPBE": -24.1, "optB86b-vdW": -28.5}, "400 °C": {"r²SCAN": -10.7, "PBEsol": -10.2, "RPBE": -7.5, "optB86b-vdW": -10.0}, "800 °C": {"r²SCAN": -1.9, "PBEsol": -1.5, "RPBE": 0.1, "optB86b-vdW": -1.4}}}, "the lowest form, in r²SCAN": {"form": "The guest is on a site of N, 0.19 Å from its centre. Empty site: N (2.8 Å from the guest).", "guest's nearest atoms' distances, Å": {"Ti": [2.36, 2.36, 2.41, 2.42, 2.46, 2.46], "N": [2.94, 2.94, 2.95, 2.95]}, "guest's Bader charge, e": -0.91, "guest's Bader volume, Å³": 19.7, "guest's moment, μB": 0.0, "relaxation volume, Å³": 21.3, "atoms around the guest (x y z from it, Å)": "Ti -0.02 -0.33 2.33; Ti -0.02 2.33 -0.33; Ti 2.40 -0.18 -0.18; Ti -2.40 -0.18 -0.18; Ti 0.00 -2.45 -0.15; Ti 0.00 -0.15 -2.45; N 2.12 2.02 -0.15; N 2.13 -0.15 2.02; N -2.14 -0.15 2.02; N -2.14 2.02 -0.15; N -0.01 -2.31 2.02; N -0.01 2.03 -2.31; N 2.14 -2.28 -0.14; N 2.14 -0.14 -2.28; N -2.15 -2.28 -0.13; N -2.15 -0.13 -2.28; N -0.01 -2.26 -2.26"}, "the highest saddle, in r²SCAN": {"on a hop in which": "an atom of N moves 3.04 Å", "guest's nearest atoms' distances, Å": {"Ti": [2.36, 2.39, 2.4, 2.53, 2.54, 2.67], "N": [2.43, 2.8, 3.05, 3.05, 3.07]}, "guest's Bader charge, e": -0.77, "guest's Bader volume, Å³": 19.9, "guest's moment, μB": 0.0, "relaxation volume, Å³": 26.9, "atoms around the guest (x y z from it, Å)": "Ti -0.59 -0.58 2.21; Ti 2.27 -0.26 -0.68; Ti -0.27 2.28 -0.69; N 0.56 0.94 2.17; Ti -2.49 -0.22 -0.44; Ti -0.23 -2.49 -0.44; Ti -0.23 -0.23 -2.65; N 1.94 1.95 -0.47; N -0.27 -2.47 1.76; N -2.47 -0.25 1.77; N 1.94 -2.34 -0.44; N -2.34 1.95 -0.44; N 1.92 -0.20 -2.61; N -0.21 1.93 -2.62; Ti 1.99 2.01 1.62; N -2.36 -2.35 -0.42; N -0.21 -2.34 -2.54; N -2.35 -0.20 -2.54; Ti 1.89 -2.37 1.67; Ti -2.39 1.90 1.67"}, "path": {"about": "Energies here are r²SCAN's with the quicker settings, over form A, which is the lowest with the final ones. These hops can be repeated without end, and each round advances the guest by 1.5 Å along [1 0 1] on average.", "forms": {"A": {"energy, eV": 0.0, "form": "The guest is on a site of N, 0.19 Å from its centre. Empty site: N (2.8 Å from the guest)."}}, "hops": [{"from": "A", "to": "A", "in which": "an atom of N moves 3.04 Å", "top, eV": 3.2}, {"from": "A", "to": "A", "in which": "the guest moves 2.61 Å", "top, eV": 1.82}]}, "run_times": ["r²SCAN relaxation of the perfect supercell, in our DFT code (128 atoms): 56 s on 16 vCPUs (AMD EPYC).", "r²SCAN single points at the full cutoff, on the fine mesh with a search for lower electronic states, and on the coarse mesh, in our DFT code, 6 runs (127 to 128 atoms): 344 to 1,251 s each on 32 vCPUs (AMD EPYC, AMD EPYC 9755, Intel Xeon).", "single points in PBEsol, RPBE, optB86b-vdW, in our DFT code, 4 runs (127 to 128 atoms): 116 to 606 s each on 8 vCPUs (AMD EPYC, Intel Xeon).", "relaxations of a reference crystal or molecule in each functional, in our DFT code, 8 runs (2 to 4 atoms): 6 to 29 s each on 8 vCPUs (AMD EPYC).", "a search for forms and paths with the learned potential PET-OMat-S 1.0, which only proposes structures (127 atoms): 315 s on 8 vCPUs (AMD EPYC).", "a stretch of the search for the lowest path, which is many r²SCAN relaxations and elastic bands, in our DFT code (127 atoms): 888 s on 16 vCPUs (AMD EPYC).", "a search for single sites' forms with the learned potential PET-OMat-S 1.0, which only proposes structures, 2 runs (127 to 128 atoms): 51 to 340 s each on 4 vCPUs (AMD EPYC, Intel Xeon).", "r²SCAN relaxations of one site, in our DFT code, 2 runs (127 to 128 atoms): 56 to 104 s each on 8 vCPUs (AMD EPYC)."]}